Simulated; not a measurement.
{"material": "amorphous Al₃₆La₃₃Hf₃₁ oxynitride with 26% N", "family": "amorphous high-κ oxides", "design": {"base": "Al", "second": "Hf", "second_percent": 31, "third": "La", "third_percent": 33, "fourth": null, "fourth_percent": 0, "nitrogen": 26}, "nominal_atomic_percent": {"Al": 14.61, "Hf": 12.58, "La": 13.39, "N": 15.45, "O": 43.97}, "method": "One cell of this glass, which learned potentials quenched from the melt and DFT then relaxed. One cell's values scatter about the glass's. Springs kept the hot anions from pairing. So fast a quench leaves more disorder than a real glass has, and the composition may really crystallise or unmix. VASP then calculated the cells in r²SCAN+rVV10 at one k-point, without spin. A cell counts as relaxed if no force is over 0.15 eV/Å. A learned potential proposes how the ions follow a strain or a field, and directions in which it slides are pinned. That can leave one cell's modulus a fifth too high. The moduli are Voigt's averages, an upper bound. Neighbours are counted within 1.32 times the cation's usual distance to its three nearest anions, and their means are over the cations. The mean bond length averages each kind of bond's median. The formation energy is from the elements' crystals and molecules, whose runs had their own cutoff and k-meshes, with no correction. The electrons' responses are plain r²SCAN's. The spectrum is of independent electrons on a finer mesh, with the empty bands raised by HSE06's shift. Tauc's line is fitted where α is 30,000 to 200,000 per cm, and no gap is given where it ends well below the cells' lowest transitions. The index is at 633 nm, from ε∞ in a finite field, with that spectrum's dispersion.", "check_against_measurements": {"summary": "Against measurements on dense films and bulk glasses of oxides and oxynitrides, this method's mean error, and its root-mean-square error in a change, were: density 1% low and 5% (45 cases); Young's modulus 18% low and 21% (29 cases); index 1% high and 3% (34 cases); dielectric constant κ 3% low and 37% (76 cases); Tauc gap 13% low and 23% (31 cases, and 1 with no value). Over amorphous materials of all sorts, they were 1% high and 2% for 50 bond lengths, and 1% high and 13% for 53 coordination numbers. No formation energy or thermal conductivity was compared.", "properties": {"density": {"bar": "met", "least_change_taken_as_resolved": "12%"}, "Young's modulus": {"bar": "missed, with an error in a change of 21% (23% among films), against a bar of 11% and 64% for predicting no change", "least_change_taken_as_resolved": "26%"}, "refractive index": {"bar": "missed, with an error in a change of 4.1% among films, against a bar of 3.5% and 19% for predicting no change", "least_change_taken_as_resolved": "7%"}, "dielectric constant κ": {"bar": "missed, with an error in a change of 37% (45% among films), against a bar of 15% and 90% for predicting no change", "least_change_taken_as_resolved": "57%"}, "Tauc gap": {"bar": "missed, with an error in a change of 23%, against a bar of 9% and 39% for predicting no change", "least_change_taken_as_resolved": "26%"}, "mean bond length": {"bar": "missed, with an error in a change of 2.7% among films, against a bar of 2% and 22% for predicting no change", "least_change_taken_as_resolved": "4%"}, "mean coordination number": {"bar": "missed, with an error in a change of 13% (15% among films), against a bar of 10% and 69% for predicting no change", "least_change_taken_as_resolved": "17%"}}}, "known_limit": "In the comparison with measurements, five of nine films with much La or Zr had a calculated κ of 1.6 to 1.8 times the measured one, though two of LaLuO₃ had a third too little. So a rise in κ that comes from adding either may not be real.", "atoms_in_the_cell": {"Al": 14, "Hf": 12, "La": 13, "N": 15, "O": 42}, "density_g_per_cm3": 6.424, "youngs_modulus_gpa": 120.55, "mean_coordination": 5.462, "mean_bond_length_angstrom": 2.203, "formation_energy_ev_per_atom": -3.002, "static_dielectric_constant": 18.752, "refractive_index": 2.101, "tauc_gap_ev": 4.238, "bulk_modulus_gpa": 96.428, "shear_modulus_gpa": 46.666, "electronic_dielectric_constant": 4.246, "hse06_gap_between_levels_at_gamma_ev": 4.124, "failures": [], "structure_from_the_learned_potential": {"cubic_cell_side_angstrom": 11.031, "positions_angstrom": {"Al": [[10.049, 0.185, 9.569], [5.857, 8.187, 8.662], [3.419, 9.072, 9.987], [9.047, 8.441, 9.043], [10.363, 10.014, 3.887], [6.438, 3.289, 8.349], [9.237, 8.871, 1.278], [3.301, 7.526, 7.168], [9.631, 6.699, 4.76], [4.99, 3.732, 5.654], [0.86, 9.017, 8.371], [0.995, 8.79, 5.263], [9.497, 9.392, 6.339], [6.449, 8.866, 5.974]], "Hf": [[6.276, 10.242, 2.801], [9.706, 4.595, 2.118], [7.097, 6.959, 2.767], [7.433, 0.106, 8.303], [5.392, 4.08, 2.855], [3.989, 7.024, 1.009], [2.21, 3.587, 1.01], [0.451, 5.919, 7.573], [10.531, 3.8, 5.116], [9.635, 3.246, 9.362], [1.599, 1.166, 9.954], [6.444, 9.159, 0.08]], "La": [[1.119, 10.112, 1.316], [4.657, 1.55, 0.474], [2.818, 1.384, 3.924], [3.197, 3.794, 8.282], [7.797, 1.605, 5.244], [8.612, 1.316, 1.278], [7.489, 5.947, 6.98], [2.27, 5.553, 4.2], [0.413, 1.058, 6.666], [4.291, 0.278, 7.327], [3.628, 8.928, 3.969], [0.741, 6.569, 10.903], [7.013, 4.883, 10.975]], "N": [[8.431, 6.006, 1.56], [2.637, 2.878, 10.248], [5.569, 5.905, 1.862], [6.084, 9.999, 9.155], [7.543, 8.722, 1.887], [3.63, 3.301, 2.423], [5.174, 7.885, 6.99], [1.22, 10.037, 3.83], [9.22, 10.103, 8.115], [10.728, 7.596, 8.679], [2.278, 7.547, 5.615], [10.25, 8.373, 4.837], [7.945, 4.208, 8.731], [4.902, 7.862, 10.214], [10.9, 1.717, 8.832]], "O": [[9.601, 10.893, 5.267], [5.575, 4.371, 7.187], [2.838, 7.161, 2.678], [7.551, 0.594, 3.263], [7.506, 7.439, 8.993], [2.478, 6.137, 8.048], [9.794, 10.286, 2.261], [6.556, 1.779, 7.497], [6.469, 0.003, 0.816], [9.214, 3.527, 0.318], [2.693, 8.832, 8.338], [3.287, 10.824, 10.317], [1.135, 4.555, 6.179], [2.376, 1.299, 8.048], [9.566, 2.708, 6.413], [3.426, 10.69, 5.481], [8.422, 1.215, 9.749], [6.213, 3.168, 4.521], [4.952, 8.85, 1.64], [7.924, 6.292, 4.485], [6.454, 3.079, 1.425], [2.375, 8.275, 0.134], [10.772, 8.095, 1.147], [4.461, 5.05, 4.619], [0.8, 2.408, 4.652], [0.626, 10.212, 9.598], [6.089, 8.738, 4.242], [3.83, 2.515, 6.082], [4.527, 0.187, 2.853], [2.87, 5.473, 0.318], [10.62, 5.511, 3.814], [5.334, 3.19, 9.691], [0.021, 4.704, 9.046], [1.978, 1.413, 1.265], [0.51, 9.651, 6.765], [8.053, 8.274, 6.429], [8.695, 9.233, 10.635], [6.645, 10.591, 6.339], [9.827, 5.742, 6.295], [0.529, 4.634, 1.384], [9.281, 3.162, 3.466], [10.629, 0.671, 0.207]]}}, "structure_relaxed_by_dft": {"cubic_cell_side_angstrom": 11.041, "positions_angstrom": {"Al": [[10.064, 0.187, 9.566], [5.849, 8.219, 8.663], [3.415, 9.089, 9.989], [9.057, 8.462, 9.056], [10.374, 10.027, 3.887], [6.44, 3.289, 8.345], [9.252, 8.882, 1.276], [3.305, 7.54, 7.179], [9.633, 6.707, 4.765], [4.998, 3.754, 5.672], [0.862, 9.027, 8.377], [0.993, 8.789, 5.251], [9.527, 9.403, 6.349], [6.474, 8.877, 5.98]], "Hf": [[6.29, 10.238, 2.789], [9.711, 4.584, 2.129], [7.067, 6.969, 2.793], [7.457, 0.117, 8.29], [5.396, 4.078, 2.87], [4.001, 7.033, 1.004], [2.199, 3.591, 1.027], [0.451, 5.931, 7.576], [10.536, 3.805, 5.125], [9.641, 3.24, 9.356], [1.592, 1.171, 9.963], [6.472, 9.143, 0.069]], "La": [[1.122, 10.116, 1.321], [4.664, 1.543, 0.47], [2.802, 1.378, 3.909], [3.178, 3.804, 8.29], [7.827, 1.609, 5.231], [8.616, 1.312, 1.261], [7.505, 5.966, 7.018], [2.26, 5.562, 4.175], [0.45, 1.046, 6.668], [4.319, 0.334, 7.331], [3.64, 8.944, 3.995], [0.765, 6.569, 10.895], [7.02, 4.872, 11.004]], "N": [[8.391, 5.961, 1.602], [2.608, 2.893, 10.257], [5.566, 5.897, 1.853], [6.105, 10.026, 9.152], [7.563, 8.706, 1.882], [3.624, 3.313, 2.451], [5.179, 7.914, 6.986], [1.227, 10.041, 3.815], [9.238, 10.118, 8.123], [10.735, 7.603, 8.682], [2.274, 7.548, 5.624], [10.256, 8.387, 4.831], [7.943, 4.226, 8.75], [4.897, 7.888, 10.214], [10.915, 1.711, 8.815]], "O": [[9.619, 10.906, 5.272], [5.578, 4.4, 7.205], [2.846, 7.19, 2.675], [7.564, 0.584, 3.254], [7.499, 7.467, 9.034], [2.474, 6.157, 8.063], [9.812, 10.289, 2.256], [6.581, 1.796, 7.467], [6.477, 11.024, 0.819], [9.236, 3.54, 0.315], [2.687, 8.843, 8.345], [3.294, 10.839, 10.33], [1.141, 4.562, 6.189], [2.383, 1.303, 8.073], [9.577, 2.72, 6.435], [3.395, 10.721, 5.513], [8.443, 1.239, 9.741], [6.22, 3.176, 4.546], [5.003, 8.814, 1.655], [7.921, 6.304, 4.505], [6.433, 3.06, 1.429], [2.377, 8.3, 0.136], [10.772, 8.075, 1.138], [4.456, 5.06, 4.62], [0.803, 2.416, 4.66], [0.627, 10.227, 9.597], [6.11, 8.738, 4.249], [3.825, 2.546, 6.102], [4.506, 0.118, 2.864], [2.877, 5.472, 0.331], [10.619, 5.517, 3.821], [5.32, 3.097, 9.67], [0.019, 4.715, 9.06], [1.994, 1.426, 1.295], [0.495, 9.635, 6.76], [8.077, 8.288, 6.454], [8.709, 9.26, 10.647], [6.678, 10.603, 6.339], [9.837, 5.751, 6.302], [0.534, 4.659, 1.403], [9.286, 3.155, 3.483], [10.644, 0.672, 0.198]]}}, "run_times": ["melt and quench on the learned potential PET-MAD-S 1.6 (with VASP's single points, to correct its pressure), 6 runs (96 to 101 atoms): 7,631 to 8,719 s each on 4 vCPUs (AMD EPYC).", "r²SCAN+rVV10 relaxation in VASP, 6 runs (96 to 101 atoms): 594 to 1,578 s each on 16 vCPUs (AMD EPYC, Intel Xeon).", "r²SCAN response to a field in VASP, 4 runs (96 to 99 atoms): 1,276 to 2,830 s each on 16 vCPUs (AMD EPYC, Intel Xeon).", "r²SCAN+rVV10 force constants in VASP, 4 runs (96 to 99 atoms): 608 to 2,273 s each on 16 vCPUs (AMD EPYC, Intel Xeon).", "r²SCAN+rVV10 elastic constants in VASP, 6 runs (96 to 101 atoms): 1,323 to 3,138 s each on 16 vCPUs (AMD EPYC, Intel Xeon).", "HSE06 levels in VASP, 4 runs (96 to 99 atoms): 352 to 442 s each on 16 vCPUs (AMD EPYC).", "r²SCAN optical spectrum in VASP, 4 runs (96 to 99 atoms): 651 to 1,446 s each on 16 vCPUs (AMD EPYC, Intel Xeon)."]}